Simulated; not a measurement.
{"formula": "Ag2InSnS4", "space_group": "Pmn2_1", "property": "band gap", "method": {"name": "HSE06, without phonons or spin–orbit coupling, but for the values that name the coupling", "program": "dft", "known_error": "In our tests HSE06 closed several narrow gaps, of up to 0.3 eV, and an optical one of 0.75 eV. A zero can also be false where the real crystal has a lower symmetry."}, "notes": ["The calculation keeps the crystal's symmetry, so it could miss a gap that needs orbitals or charges to order, or atoms to pair."], "values": {"band_gap_eV": 0.0, "band_gap_with_spin_orbit_eV": 0.0}, "structure": {"cell": {"a": 8.763, "b": 6.887, "c": 6.528}, "sites": [["Ag", "4b", 0.2525, 0.1882, 0], ["In", "2a", 0, 0.662, 0.0014], ["Sn", "2a", 0, 0.3043, 0.5149], ["S", "2a", 0, 0.3224, 0.1294], ["S", "2a", 0, 0.6552, 0.6175], ["S", "4b", 0.236, 0.8284, 0.1103]], "relaxed_in": "r²SCAN+rVV10", "starting_structure": "a calculated one from the Alexandria database"}, "ground_state": {"method": "r²SCAN+rVV10", "program": "dft", "energy_above_hull_meV_per_atom": 124, "band_gap_eV": 0.0, "band_gap_with_spin_orbit_eV": 0.0, "magnetic_order": "none"}, "notes_on_the_results": {"notes": ["When HSE06 is made self-consistent with spin–orbit coupling, there is still no gap."]}, "run_times": {"this_property": ["HSE06 single point with band energies (16 atoms, 54 k-points, bands at 11 k-points): 71 s on 16 vCPUs (AMD EPYC).", "HSE06 single point (16 atoms, 54 k-points): 39 s on 16 vCPUs (AMD EPYC).", "r²SCAN+SOC single point with band energies (16 atoms, 72 k-points, with a search for the band edges over many further k-points): 64 s on 16 vCPUs (AMD EPYC).", "HSE06+SOC single point with band energies (16 atoms, 54 k-points, bands at 4 k-points): 6.5 min on 16 vCPUs (AMD EPYC).", "r²SCAN single point (16 atoms, 24 k-points): 11 s on 4 vCPUs (AMD EPYC).", "r²SCAN single point (16 atoms, 240 k-points): 22 s on 16 vCPUs (AMD EPYC).", "r²SCAN single point with band energies (16 atoms, 120 k-points, bands at 128 k-points): 28 s on 16 vCPUs (AMD EPYC).", "Together these used 2.7 vCPU-hours."]}}